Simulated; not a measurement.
{"formula": "Bi7Nb3O18", "space_group": "P1", "property": "point defect", "of": {"defect": "Ti on Nb's site", "site": ["Nb", "1a", 0.4283, 0.9552, 0.409]}, "method": {"name": "r²SCAN supercell at one k-point, searched from several starting structures in PBEsol, relaxed in VASP, given its energies by single points in our DFT code, corrected for its size, and set against HSE06's band edges", "program": "VASP 6.6.1 for the supercells' structures, with our DFT code for their energies, our DFT code for the band edges and the permittivity, and pydefect 0.10.1 for the correction", "known_error": "Twenty-four acceptors' levels were 0.26 eV from measured ones on average, and mostly too deep; formation energies were 0.5 eV off for Schottky and Frenkel pairs, nearly all in halides, and a like calculation of neutral oxygen vacancies was 0.8 eV off. All those tests but the oxygen vacancies' had VASP's energies for the supercells, and not our DFT code's. The cells weren't relaxed again in our DFT code, which would usually change the energies only slightly."}, "notes": ["Where Ti has a partly filled d or f shell, its levels are less sure, since r²SCAN misplaces such a shell."], "caution": "Some of these results are doubtful; see the notes after them.", "structure": {"cell": {"a": 6.668, "b": 7.623, "c": 16.656, "alpha": 103.24, "beta": 94.14, "gamma": 89.88}, "sites": [["Bi", "1a", 0, 0, 0], ["Bi", "1a", 0.0015, 0.4763, 0.9748], ["Bi", "1a", 0.1232, 0.5371, 0.6171], ["Bi", "1a", 0.1406, 0.034, 0.585], ["Bi", "1a", 0.2925, 0.9032, 0.7952], ["Bi", "1a", 0.3558, 0.3866, 0.7932], ["Bi", "1a", 0.4653, 0.7543, 0.0148], ["Bi", "1a", 0.4717, 0.2506, 0.0156], ["Bi", "1a", 0.6207, 0.8027, 0.6151], ["Bi", "1a", 0.6341, 0.2884, 0.5858], ["Bi", "1a", 0.6558, 0.0942, 0.1995], ["Bi", "1a", 0.7116, 0.5876, 0.1878], ["Bi", "1a", 0.9094, 0.7052, 0.4107], ["Bi", "1a", 0.9807, 0.2176, 0.4032], ["Nb", "1a", 0.1827, 0.8373, 0.1869], ["Nb", "1a", 0.1871, 0.3336, 0.1899], ["Nb", "1a", 0.4289, 0.4612, 0.4153], ["Nb", "1a", 0.4283, 0.9552, 0.409], ["Nb", "1a", 0.828, 0.6408, 0.7931], ["Nb", "1a", 0.832, 0.1337, 0.7889], ["O", "1a", 0.1171, 0.5028, 0.4337], ["O", "1a", 0.1224, 0.9274, 0.4429], ["O", "1a", 0.1278, 0.5774, 0.7581], ["O", "1a", 0.1327, 0.1736, 0.7752], ["O", "1a", 0.1322, 0.5953, 0.1989], ["O", "1a", 0.1592, 0.312, 0.0578], ["O", "1a", 0.1628, 0.7367, 0.0595], ["O", "1a", 0.2405, 0.0745, 0.1568], ["O", "1a", 0.2865, 0.8257, 0.6622], ["O", "1a", 0.3016, 0.9282, 0.2965], ["O", "1a", 0.3054, 0.9779, 0.9635], ["O", "1a", 0.3088, 0.3613, 0.2959], ["O", "1a", 0.3125, 0.4678, 0.9316], ["O", "1a", 0.3326, 0.3179, 0.644], ["O", "1a", 0.3511, 0.217, 0.4355], ["O", "1a", 0.4593, 0.9723, 0.5348], ["O", "1a", 0.4656, 0.6941, 0.39], ["O", "1a", 0.4696, 0.562, 0.5333], ["O", "1a", 0.4891, 0.3628, 0.1545], ["O", "1a", 0.4911, 0.7858, 0.1557], ["O", "1a", 0.5519, 0.0939, 0.8005], ["O", "1a", 0.5569, 0.6995, 0.7945], ["O", "1a", 0.6403, 0.0342, 0.0708], ["O", "1a", 0.6926, 1.0045, 0.3986], ["O", "1a", 0.6964, 0.3936, 0.3994], ["O", "1a", 0.7347, 0.5231, 0.0625], ["O", "1a", 0.7759, 0.1363, 0.6702], ["O", "1a", 0.7879, 0.5348, 0.6638], ["O", "1a", 0.8018, 0.4079, 0.8187], ["O", "1a", 0.8816, 0.7772, 0.5374], ["O", "1a", 0.8963, 0.8797, 0.7609], ["O", "1a", 0.9068, 0.1592, 0.9102], ["O", "1a", 0.9094, 0.8968, 0.1963], ["O", "1a", 0.9101, 0.2941, 0.2004], ["O", "1a", 0.9254, 0.7499, 0.9043], ["O", "1a", 0.9693, 0.2602, 0.5312]], "relaxed_in": "r²SCAN", "starting_structure": "a guess, made by putting other elements into another crystal's structure, and relaxing or resizing it with learned potentials"}, "values": {"host_band_gap_eV": 3.25, "stable_charges": null, "transition_levels": [{"charges": "0/-1", "above_valence_band_eV": null, "below_conduction_band_eV": null}], "formation_energy_with_fermi_level_at_valence_band_top_eV": {"0": null, "-1": 1.76}, "formation_energy_with_fermi_level_in_mid_gap_eV": 0.13, "growth_for_these_energies": {"favours_the_defect": "most", "chemical_potentials_from_elements_at_0_K_eV": {"Ti": -8.07, "Nb": -7.87}, "in_equilibrium_with": ["O₂ gas at 1000 K and 1 bar", "solid Bi₃NbO₇ (structure by analogy)", "solid Bi₃TiNbO₉ from the Materials Project"]}}, "ground_state": {"method": "r²SCAN", "program": "our DFT code", "energy_above_hull_meV_per_atom": 1, "magnetic_order": "none"}, "notes_on_the_results": {"notes": ["Charges from +1 to −1 were calculated, in a supercell of 112 atoms whose images lie 10.1 Å apart. There, at one mean-value k-point, away from Γ, VASP relaxed nine defect structures with PBEsol, and then, with r²SCAN, the best at each charge that the defect held. A relaxation stops, often at its first step in the second functional, once it is predicted to gain under 4 meV more in the first or 8 meV in the second, and that gain is counted. One that runs out of steps may have up to 50 meV left. The size correction (after Kumagai and Oba) uses a static permittivity of 44 to 188 by axis. Of three sites it is on the one that is lowest at a charge of −1, by 0.04 and 0.11 eV in PBEsol. Its other charges were started only there, and on another site its levels may differ. Of the six sites that Nb has, only three were calculated.", "Aligned by the mean electrostatic potential, HSE06's valence-band top lies 0.46 eV below r²SCAN's, and its conduction-band bottom 0.32 eV above r²SCAN's, whose gap is 2.47 eV with the supercell's settings. These values leave out spin–orbit coupling, which hardly changes the ground state's gap. Unless it is said below, a deep level stays put while those edges move, so its depth changes by that edge's shift.", "The formation energies and levels are from single points in our DFT code with r²SCAN, at the same k-point, on the structures that VASP relaxed: the perfect cell's and the defect's at charges of +1 and −1. The elements' energies are our DFT code's too, as the chemical potentials are. The structures, the spins, the orbitals that decide which states count and the trapped hole's binding are VASP's. So are r²SCAN's own gap and band edges above.", "The level (0/−1) isn't settled: at a charge of 0, the search for a trapped hole found only one that has at most a quarter of its orbital on any one atom, and whose depth this method can't give. Such a carrier can still be a small polaron that one atom shares with its neighbours. By r²SCAN or r²SCAN+rVV10, with the self-interaction taken out, most that we examined had over two thirds of their orbital on seven atoms.", "At a charge of −1, it has 6 O at 1.80 to 2.19 Å, where Nb had 6 O at 1.83 to 2.18 Å. At a charge of +1, it has 6 O at 1.82 to 2.20 Å, where Nb had 6 O at 1.83 to 2.18 Å.", "These further numbers aren't settled. At a charge of 0 the search for a trapped hole found one that is bound by 0.44 eV, but only 24% of it lies on its leading atom. The distortion that traps the hole costs 0.77 eV, so that its light would peak at 2.05 eV.", "At a charge of +1, but for the move of the valence-band top to HSE06's, holes are bound hardly more deeply than in the perfect crystal, if at all, and may lie on the host. So that charge isn't counted. Whether a charge more positive than 0 is stable isn't known, since that turns on an energy that this method can't give.", "These numbers aren't settled, and are only for information. The charges that came out stable are +1 and −1. With the Fermi level at the valence-band top, the formation energy came out at 0.06 eV at a charge of +1 and 1.75 eV or less at 0. A bound isn't a run's energy, but that of the next charge with a weakly bound carrier added. Counted from the valence-band top, the runs put the level (+1/−1) at 0.85 eV.", "O₂ is taken as no richer than at 1000 K and 1 bar, and all else is at 0 K. With the Fermi level less than 1.49 eV below the conduction-band bottom its energy is below zero, so it would form until it had pushed the Fermi level back.", "This Ti has no valence electron left to give once the defect's charge is −1, so at +1 the further holes are on the host's atoms, some of which may have formed a new bond. Only the nearest neighbours are listed, so longer bonds may be left out. In such a compound of Bi and Nb, HSE06's gap may be too wide as well as too narrow, and the levels' depths err with it. The edges' error also passes into the formation energies of charged states, and of those with a shallow or localised carrier.", "The remaining notes are on the crystal's structure and ground state.", "Without spin–orbit coupling, a wide gap in r²SCAN of an oxide of Bi is typically within about 10% of the measured edge of absorption."]}, "run_times": {"this_property": ["Our DFT code, r²SCAN single point (56 atoms, 12 k-points): 19 s on 16 vCPUs (AMD EPYC).", "Our DFT code, r²SCAN single point, 3 runs (112 atoms, 1 k-point): from 92 s to 3.0 min (both of those: charged cell) on 4 vCPUs (Intel Xeon), summing to 7.0 min.", "Our DFT code, HSE06 single point with band energies (56 atoms, 12 k-points, bands at 2 k-points): 11 min on 32 vCPUs (AMD EPYC).", "Our DFT code, r²SCAN single point with band energies (56 atoms, 32 k-points, bands at 4 k-points): 67 s on 16 vCPUs (Intel Xeon).", "Our DFT code, r²SCAN DFPT Γ-point phonons, permittivity and Born charges with their ground state (56 atoms, 24 k-points, further k-points of its own for the field's response): 92 min on 16 vCPUs (AMD EPYC).", "pydefect, finite-size charge corrections, 15 runs: 2 to 5 s each on 4 vCPUs, summing to 47 s.", "Its runs, timed or not, include those on the perfect crystal, and any on an element, but not those behind its hull of competing phases."]}}